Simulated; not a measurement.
{"formula": "SbPO4", "space_group": "Cmcm", "property": "relaxed structure and formation energy", "method": {"name": "r²SCAN", "program": "dft", "known_error": "On oxides and halides in our tests, it missed measured formation enthalpies by 0.07 eV per atom and volumes by 1% on average. Its competing phases and elements may have used any of our builds. Put on one zero, their energies agreed within 0.13 meV per atom in nine of ten, but about one magnetic run in fifty ended in another state."}, "notes": ["A learned potential took the relaxation's first steps, and DFT finished it. No distortion of lower symmetry was looked for, except any that an order of spins or orbitals brings, so the crystal may be unstable against one.", "The values with spin–orbit coupling rest on a further run, with no atom moved. All the others leave it out.", "The hull is built from a list of measured and predicted phases of these elements, in the same method. Most of those were relaxed by a learned potential and then loosely by DFT, which in a few left the potential's cell as it was.", "A label such as O1 counts that element's sites, in the structure's order.", "The formation energy is relative to rhombohedral Sb, black P (measured enthalpies usually start from red P or else from white P, which lies higher) and O₂ molecules.", "The gap in r²SCAN is typically 20 to 30% too narrow, by our tests."], "structure": {"cell": {"a": 6.841, "b": 6.597, "c": 7.376}, "sites": [["Sb", "4c", 0, 0.1032, 0.25], ["P", "4c", 0, 0.674, 0.25], ["O", "8f", 0, 0.1675, 0.5904], ["O", "8g", 0.1803, 0.5397, 0.25]], "relaxed_in": "r²SCAN", "before_relaxation": {"source": "a calculated one from the Alexandria database", "space_group": "Cmcm", "cell": {"a": 6.919, "b": 6.69, "c": 7.412}, "sites": [["Sb", "4c", 0, 0.1027, 0.25], ["P", "4c", 0, 0.6747, 0.25], ["O", "8f", 0, 0.1677, 0.5893], ["O", "8g", 0.1796, 0.5411, 0.25]]}}, "values": {"formation_energy_eV_per_atom": -1.969, "energy_above_hull_meV_per_atom": 56, "cohesive_energy_eV_per_atom": 4.85, "band_gap_eV": 4.23, "gap_is_direct": false, "least_direct_gap_eV": 4.38, "density_g_per_cm3": 4.32, "volume_Å3_per_atom": 13.87, "magnetic_order": "none", "formation_energy_with_spin_orbit_eV_per_atom": -1.961, "band_gap_with_spin_orbit_eV": 4.17, "least_direct_gap_with_spin_orbit_eV": 4.27, "dimensions_of_bonding": 3, "is_polar": false, "nearest_neighbours_Å": {"P–O": 1.52, "Sb–O": 2.14}, "neighbours": {"Sb": "6 O (2 at 2.14, 2 at 2.23 and 2 at 2.55 Å)", "P": "4 O (2 at 1.52 and 2 at 1.57 Å)", "O1": "1 P at 1.57 Å and 2 Sb at 2.14 and 2.55 Å", "O2": "1 P at 1.52 Å and 1 Sb at 2.23 Å (P–O–Sb 133°)"}, "shortest_distances_of_other_pairs_Å": {"Sb–P": 2.83, "Sb–Sb": 3.93}, "lowest_mixture_of_other_formulas": [{"formula": "Sb2P4O13", "space_group": "C2/c", "share_of_atoms": 0.704, "formation_energy_eV_per_atom": -2.09, "structure_is_by_analogy": true}, {"formula": "Sb5O6(PO4)", "space_group": "P2_12_12_1", "share_of_atoms": 0.296, "formation_energy_eV_per_atom": -1.632, "structure_is_from": "the Materials Project"}], "energy_above_that_mixture_meV_per_atom": -15}, "measured": ["Measured on SbPO4 (P21/m): density 4.45 g/cm³ (X-ray density)."], "notes_on_the_results": {"notes": ["Through its 6 O, Sb shares edges with 2 Sb and 1 P, and corners with 4 P. Through its 4 O, P shares an edge with 1 Sb, and corners with 4 Sb.", "The strongest bonds, judged by their lengths, form a three-dimensional network, which would be layers without the Sb–O bonds of 2.55 Å or more.", "The crystal lies 56 meV per atom above another structure of this formula, one from the Materials Project in space group P2_1/m, whose strongest bonds, judged by their lengths, form layers. That structure has a formation energy of −2.025 eV per atom and 14.0 Å³ per atom, and is listed with 12 atoms in its primitive cell. On its own mesh of k-points, that structure's gap is 4.7 eV in r²SCAN. The Materials Project or the COD lists a sample in that space group.", "No moments survive from a start with parallel spins.", "The band gap is indirect, from a point near k = (0.5, 0.5, 0.45) to a point near k = (1, 0, 0.39). The least direct gap lies at a point near k = (0.5, 0.5, 0.41). Here k is in the reciprocal axes of the conventional cell."]}, "run_times": {"relaxation_and_ground_state": ["The learned potential PET-MAD, first guess at the structure, which DFT may not use (12 atoms): 14 s on 4 vCPUs (AMD EPYC).", "r²SCAN single point, 2 runs (12 atoms): 7 s (32 k-points) and 15 s (75 k-points, spin-polarised) on 4 vCPUs (Intel Xeon).", "r²SCAN relaxation (12 atoms, 75 k-points, 8 steps): 17 s on 4 vCPUs (Intel Xeon).", "r²SCAN relaxation (12 atoms, 216 k-points, 2 steps): 17 s on 16 vCPUs (Intel Xeon).", "r²SCAN single point with band energies, 3 runs (12 atoms, 75 k-points): from 9 s (bands at 16 k-points) to 22 s (bands at 82 k-points) on 4 vCPUs (Intel Xeon), summing to 44 s.", "r²SCAN+SOC single point with band energies (12 atoms, 32 k-points, bands at 14 k-points): 10 s on 16 vCPUs (Intel Xeon).", "Together these used 14 vCPU-minutes."]}}